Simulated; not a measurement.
{"formula": "PrVO3", "space_group": "P2_1/c", "property": "effective masses", "method": {"name": "r²SCAN+U without spin–orbit coupling or phonons, as the bare bands' conductivity masses, averaged over each edge's carriers at 300 K", "program": "Our DFT code and BoltzTraP2 26.3.1"}, "notes": ["A carrier's mass is the harmonic mean over directions.", "The distance to the next band is the least at one k-point, among the states within 0.1 eV of the edge.", "Real 4f levels, which are left out, can lie within the gap, and then take the place of a band edge.", "The moments are held in their order, which a real crystal may have lost at 300 K. Another order, even of nearly the same energy, can halve or double a heavy mass.", "These masses can depend strongly on the U, and with the same U two codes differed by a quarter in one of our tests. Real carriers in such a crystal may hop as small polarons, which are left out.", "The remaining notes are on the crystal's structure and ground state.", "Pr is calculated as trivalent, with its 4f electrons held in the core, so their moment and levels are left out. Its PAW file is pslibrary's, regenerated with an added f projector that was set by agreement with VASP.", "Pr's filled 4f level can really lie above the anions' bands, and narrow the gap greatly.", "In our tests on oxides, the gap in r²SCAN with a U missed measured ones by 0.5 eV on average, and was about as often too wide as too narrow.", "r²SCAN+U can choose the wrong magnetic order, or give one to a crystal that really has none.", "With a U, an order of the d orbitals can distort a crystal far more than it really does."], "caution": "Some of these results are doubtful; see the notes after them.", "values": {"electron_mass_mₑ": 26, "electron_masses_by_direction_mₑ": {"at 11° from c": 23, "along b": 24, "at 11° from the normal to the bc plane": 33}, "electron_density_of_states_mass_mₑ": 18, "effective_density_of_conduction_states_at_300_K_per_cm3": 1.9e+21, "distance_to_the_next_conduction_band_of_its_spin_eV": 0.0, "hole_mass_mₑ": 21, "hole_masses_by_direction_mₑ": {"at 7° from the normal to the ab plane": 10, "along b": 43, "at 7° from a": 45}, "hole_density_of_states_mass_mₑ": 20, "effective_density_of_valence_states_at_300_K_per_cm3": 2.2e+21, "distance_to_the_next_valence_band_of_its_spin_eV": 0.0}, "structure": {"cell": {"a": 5.49, "b": 5.575, "c": 9.539, "beta": 124.44}, "sites": [["Pr", "4e", 0.238, 0.0445, 0.7487], ["V", "2a", 0, 0, 0], ["V", "2d", 0.5, 0, 0.5], ["O", "4e", 0.1603, 0.2155, 0.455], ["O", "4e", 0.2483, 0.7122, 0.4587], ["O", "4e", 0.336, 0.0194, 0.2543]], "relaxed_in": "r²SCAN+U (U = 1 eV on V)", "starting_structure": "a calculated one from the Materials Project"}, "ground_state": {"method": "r²SCAN+U", "program": "our DFT code", "energy_above_hull_meV_per_atom": 0, "magnetic_order_without_4f_moments": "antiferromagnetic"}, "notes_on_the_results": {"notes": ["The gap of these bands, 1.35 eV, is well under HSE06's, 2.87, but HSE06 can overstate the gaps of such compounds, so either may be the nearer.", "The magnetic cell is twice as large as the crystal's primitive cell. That folds the bands, so the next band can be the same one, brought from another wavevector.", "The remaining notes are on the crystal's structure and ground state.", "The crystal's relaxation began in space group Pnma with 20 atoms in the primitive cell, and didn't keep that symmetry."], "on_the_method": {"known_error": "We have no test on magnets or on bands as narrow as its electrons' and holes', whose masses depend strongly on the functional and the U, and whose real carriers often hop as small polarons."}}, "run_times": {"this_property": ["Our DFT code, r²SCAN+U single point with band energies, 6 runs (40 atoms, 75 k-points, spin-polarised): from 53 s (bands at 2 k-points) to 8.7 min (bands at 320 k-points) on 16 vCPUs (AMD EPYC), summing to 24 min.", "BoltzTraP2, band interpolation and Boltzmann transport (40 atoms, 24 bands, 208 irreducible k-points): 10 s on 4 vCPUs (AMD EPYC).", "Together these used 6.3 vCPU-hours."]}}